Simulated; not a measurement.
{"step": "cyclo[CCCH2CHCHCCH2CH]* → cyclo[CCCH2CHCHCCHCH]* + H*", "face": "Rh(111)", "about": "Part of a network of reactions for the thermal atomic layer deposition of Rh on itself. The slab was cut from the crystal at rev-vdW-DF2's lattice (a = 3.811 Å), and is 6.6 Å thick, with its lowest 50% of atoms held. In rev-vdW-DF2's tests of this slab with Cl, CO and an adatom, a finer k-mesh than the energies' moved an energy of adsorption by up to 0.01 eV (0.6%), a wider cell (where the site was the same) by 0.04 eV (2.1%), and more held layers by 0.06 eV (3.0%), where the percentages are of those energies' mean size. The clean slab has no moment in rev-vdW-DF2, but r²SCAN+rVV10 has a magnetic state that is 3 meV an atom lower, which isn't used.", "method": "Plane-wave PAW DFT in our DFT code. rev-vdW-DF2 made the structures and vibrations, from starts that learned potentials proposed, and r²SCAN+rVV10, optB88-vdW and RPBE are single points on those structures. optB88-vdW is close kin to rev-vdW-DF2, so their agreement shows little, and RPBE has no dispersion, so it binds large fragments too weakly. A star marks what is adsorbed. Each fragment is alone in its cell on a clean face, where a film that grows is crowded and rough. Energies are electronic, with no zero-point energy unless they say so. The slab is Rh64, with its lowest 32 atoms held, in a cell of 1.01 nm² by 22.5 Å, with a dipole correction. Its k-mesh is 2×2 shifted for structures and 3×3 shifted for energies, which are extrapolated from a Gaussian smearing of 0.2 eV. Each energy had a search for lower electronic states. rev-vdW-DF2's also tested for a magnet, and the other methods have spin only where it found one. Wavenumbers are with the slab held still, so by the reduced mass the stretch of a bond to one of its atoms is too low, by up to about half where that atom is much the lighter. Reactants and products are each at their lowest found, and apart, from runs that aren't among those timed here. Atoms count as bonded within 1.22 times the sum of their covalent radii plus 0.1 Å, and hollows of different stacking aren't told apart.", "search": "The learned potential PET-MAD began 18 scans and 40 guesses with the bonds half made, and refined the lowest, which it also tried at 24 other places. Another learned potential climbed from 32 copies of the lowest tops. DFT tried 1 of the lowest paths, and a lower one may exist. Moves between sites and conformers are taken to be faster than the step. One calculator jumped between all these structures, which is the likely cause of any warning on its trajectory's energy.", "known_errors": ["Against 15 barriers of small molecules on Ru, Rh, Ir and NiAl, derived from measurements (three are those of functionals that match molecular beams, one of them RPBE), the mean absolute error was 0.41 eV (46% of the mean size) in rev-vdW-DF2, 0.50 (55%) in r²SCAN+rVV10, 0.35 (39%) in optB88-vdW and 0.16 (18%) in RPBE. On average rev-vdW-DF2 put the 7 from the gas 0.56 eV (77%) too low, the 5 splittings on the surface 0.29 eV (31%) too low and the 3 recombinations 0.28 eV (22%) too high. In rev-vdW-DF2, 29 differences between them of over 0.2 eV (0.87 on average) were 58% off, and 86% had the right sign. So rev-vdW-DF2 missed our pass mark (0.2 eV and 25%, with differences under 50% off and 85% right in sign). RPBE met it. Trends between faces are barely tested. No measured case had a halogen, a precursor or a large ligand, or was on Mo or a silicide.", "A random 162 steps were searched again on PET-MAD alone, about three times as hard and from another seed. In rev-vdW-DF2 its top was over 0.1 eV lower (about 14% of a typical barrier) in 24, and that much higher in 11. Only 10 of the lower ones were converged saddles that lead to the products, and those were at most 0.5 eV lower.", "As a test of the program alone, VASP made r²SCAN+rVV10 single points on the same structures for 1099 steps of smaller fragments without spin. Its barriers differed from our DFT code's by a mean 0.004 eV (0.6% of their mean size), and by at most 0.03."], "outcome": "The top is a saddle that was converged on DFT's forces, with a negative curvature along its mode. DFT relaxations from its two sides gave the structures before and after it. Those could stop at 0.05 eV/Å, so either may be a shelf and no true minimum.", "top_above_the_reactants_eV": {"rev-vdW-DF2": 0.53, "r²SCAN+rVV10": 0.49, "optB88-vdW": 0.66, "RPBE": 0.64, "range": "0.17 eV, 29% of their mean size (0.17 eV without RPBE)"}, "reaction_energy_eV": {"rev-vdW-DF2": -0.29, "r²SCAN+rVV10": -0.36, "optB88-vdW": -0.18, "RPBE": -0.19, "range": "0.18 eV, 71% of their mean size (0.18 eV without RPBE)", "signs": "agree"}, "rates": {"about": "By transition-state theory, at kT/h over the highest in free energy of the top and the two sides, with no tunnelling, diffusion or count of equivalent paths. Where two fragments meet, a constant is per site, and is to be multiplied by both coverages. The adsorbate's atoms vibrate harmonically on a rigid slab, with imaginary modes and those under 50 cm⁻¹ raised to that, which understates the entropy of what is loosely bound.", "°C": [200, 300, 400], "forward": {"rev-vdW-DF2_zero_point_change_to_the_top_eV": -0.16, "rev-vdW-DF2_prefactor_over_the_top_at_300_°C_per_s": "9.9e+12", "log10_rate_constant_per_s": {"rev-vdW-DF2": [9.0, 9.7, 10.3], "r²SCAN+rVV10": [9.4, 10.1, 10.6], "optB88-vdW": [7.6, 8.6, 9.3], "RPBE": [7.9, 8.8, 9.5], "range": [1.8, 1.5, 1.3], "range_without_RPBE": [1.8, 1.5, 1.3]}}, "backward": {"rev-vdW-DF2_zero_point_change_to_the_top_eV": -0.01, "rev-vdW-DF2_prefactor_over_the_top_at_300_°C_per_s": "7.3e+12", "log10_rate_constant_per_s": {"rev-vdW-DF2": [4.2, 5.8, 6.8], "r²SCAN+rVV10": [3.9, 5.5, 6.6], "optB88-vdW": [4.0, 5.6, 6.7], "RPBE": [4.2, 5.7, 6.8], "range": [0.3, 0.3, 0.2], "range_without_RPBE": [0.3, 0.3, 0.2]}}}, "in_rev-vdW-DF2": {"apart": {"cyclo[CCCH2CHCHCCH2CH]*": "C to 2 Rh (×3); C to 1 Rh (×3)", "cyclo[CCCH2CHCHCCHCH]*": "C to 2 Rh (×2); C to 1 Rh (×4); C to 3 Rh", "H*": "H to 3 Rh"}, "along_the_path": {"before": {"eV_against_the_top_on_the_structures_mesh": -0.55, "parting_C11–H12_Å": 1.1, "bonded": "C to 2 Rh (×3); C to 1 Rh (×3)"}, "top": {"eV_against_the_top_on_the_structures_mesh": 0.0, "parting_C11–H12_Å": 1.49, "bonded": "C to 2 Rh (×2); C to 1 Rh (×4); C to 3 Rh; H to 1 Rh"}, "after": {"eV_against_the_top_on_the_structures_mesh": -0.8, "parting_C11–H12_Å": 2.78, "bonded": "C to 2 Rh (×2); C to 1 Rh (×4); C to 3 Rh; H to 3 Rh"}}, "at_the_top": {"bonds_to_the_slab_Å": {"C1–Rh(s)": [2.0, 2.16], "C2–Rh(s)": [2.04, 2.11], "C6–Rh(s)": [2.13], "C8–Rh(s)": [2.11], "C10–Rh(s)": [2.03, 2.15, 2.29], "C11–Rh(s)": [2.29], "H12–Rh(s)": [1.68], "C14–Rh(s)": [2.14]}, "own_bonds_Å": {"C1–C2": 1.42, "C2–C3": 1.51, "C3–C6": 1.54, "C6–C8": 1.5, "C8–C10": 1.45, "C10–C11": 1.47, "C1–C14": 1.48, "C11–C14": 1.51}, "bader_charge_e": -0.57, "bader_charges_e": {"C1": -0.2, "C2": -0.18, "C3": 0.06, "C6": -0.07, "C8": -0.07, "C10": -0.23, "C11": -0.04, "C14": -0.06}, "work_function_eV": {"clean": 5.43, "with_it": 4.3}, "d_band_centre_of_the_bonded_atoms_when_clean_eV": -1.77, "largest_move_of_a_slab_atom_Å": 0.21, "wavenumbers_cm-1": "876i 147 182 216 272 343 396 405 415 433 450 480 483 569 581 604 670 729 780 790 807 860 887 913 944 975 1010 1018 1043 1121 1136 1186 1202 1239 1270 1309 1312 1402 1670 2850 2960 2961 2972 2988 3019", "structure_Å": "C1 0.00 0.00 1.58; C2 0.60 1.28 1.66; C3 1.52 1.87 2.71; H4 1.48 1.27 3.64; H5 1.19 2.89 2.95; C6 2.96 1.90 2.16; H7 3.61 2.59 2.71; C8 3.55 0.53 2.03; H9 4.34 0.25 2.75; C10 2.64 -0.47 1.54; C11 1.89 -1.55 2.20; H12 2.19 -2.87 1.59; H13 2.26 -1.90 3.18; C14 0.40 -1.35 2.05; H15 -0.26 -1.88 2.75; Rh(s) -1.30 0.17 0.07; Rh(s) 1.49 0.27 0.04; Rh(s) 0.08 2.53 0.13; Rh(s) 2.87 2.58 0.15; Rh(s) 4.23 0.24 0.05; Rh(s) 2.81 -2.16 0.20; Rh(s) 0.06 -2.15 0.09"}}, "run_times": ["a search for a fragment's poses with the learned potential PET-MAD (79 atoms): 385 s on 16 vCPUs (AMD EPYC).", "a search for a step's saddles with the learned potential PET-MAD (79 atoms): 772 s on 16 vCPUs (AMD EPYC).", "rev-vdW-DF2 search for a saddle and its ends in our DFT code, with the learned potential PET-MAD choosing the steps (79 atoms): 428 s on 16 vCPUs (AMD EPYC).", "rev-vdW-DF2 relaxation of a slab in our DFT code (64 atoms): 27 s on 16 vCPUs (AMD EPYC).", "rev-vdW-DF2 single point on a slab in our DFT code, with a search for lower electronic states, 3 runs (64 to 79 atoms): 21 to 314 s each on 16 vCPUs (AMD EPYC).", "r²SCAN+rVV10 single point on a slab in our DFT code, with a search for lower electronic states, 2 runs (64 to 79 atoms): 103 to 175 s each on 16 vCPUs (AMD EPYC).", "optB88-vdW single point on a slab in our DFT code, with a search for lower electronic states, 2 runs (64 to 79 atoms): 43 to 64 s each on 16 vCPUs (AMD EPYC).", "RPBE single point on a slab in our DFT code, with a search for lower electronic states, 2 runs (64 to 79 atoms): 26 to 52 s each on 16 vCPUs (AMD EPYC).", "searches for saddles and their ends with a learned potential, and not DFT (79 atoms): 23 s on one shared H100.", "rev-vdW-DF2 force constants of an adsorbate by finite differences in our DFT code, 3 runs (79 atoms): 359 to 563 s each on 16 vCPUs (AMD EPYC)."]}